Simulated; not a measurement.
{"formula": "La2RuIn3", "space_group": "P6_3/mmc", "property": "orbital make-up of the electronic states", "method": {"name": "r²SCAN, with Löwdin's projections of the states", "program": "our DFT code", "known_error": "In our tests on 61 crystals, our DFT code and VASP agreed within 0.05 eV on a centre and 1 point on a share nine times in ten, but another choice of orbitals often changes a share by 10 to 60% of itself, and typically moves a centre by 0.1 eV, or by 0.3 for an early metal's d and 0.7 for a metal's p."}, "notes": ["Our DFT code projects the states on free atoms' orbitals, made orthogonal by Löwdin's method, and our own script averages over energy, so counts and shares are approximate.", "A shell's centre is the mean energy of the middle 80% of its filled states, over all its element's atoms, and its marks are the means around their 10% and 90% points. Its count includes its share of the bonds, so a formally empty shell has one too.", "Energies are from the Fermi level, and states are counted down to −12 eV, or −17 for La 5d, In 5s and In 5p. A shell may have gaps between its marks, so its centre is a mean and needn't be a level. Weight in a distant band can pull a mark far out, and the centre too.", "Densities of states are of both spins, and are converged to about 5%, except beside narrow peaks and in dips. Those at the Fermi level are averaged over about 0.1 eV, so beside a steep edge they take in its tail.", "The rest of the states lies in shells that aren't named, such as most elements' outer s, or in no orbital, as between the atoms. Most metals' empty p shells aren't projected on, so their neighbours' counts and shares take in part of that weight.", "The d shell of La is wide enough to take in part of the neighbours' states, so its weight in the filled states and at the Fermi level can be too high.", "The f shell of La is empty in the free atom, so its count is mixed in from other states, and its weight in the filled states and at the Fermi level depends much on the projection.", "These states are calculated without spin–orbit coupling, which would split In 5p."], "values": {"filled_shells": {"La 5d": {"electrons_per_atom": 2.1, "centre_eV": -1.96, "lower_mark_eV": -5.6, "upper_mark_eV": -0.4}, "La 4f": {"electrons_per_atom": 0.2, "centre_eV": -1.15, "lower_mark_eV": -3.2, "upper_mark_eV": -0.2}, "Ru 4d": {"electrons_per_atom": 7.4, "centre_eV": -1.51, "lower_mark_eV": -2.8, "upper_mark_eV": -0.7}, "In 5s": {"electrons_per_atom": 1.0, "centre_eV": -5.82, "lower_mark_eV": -8.0, "upper_mark_eV": -2.5}, "In 5p": {"electrons_per_atom": 2.1, "centre_eV": -2.56, "lower_mark_eV": -6.5, "upper_mark_eV": -0.6}}, "states_at_the_fermi_level_per_eV_per_atom": 0.31, "mean_states_per_eV_per_atom_in_ranges_from_the_fermi_level": {"−1.5 to 0 eV": 0.89, "−0.3 to 0 eV": 0.48, "0 to 0.3 eV": 0.28, "0 to 1.5 eV": 0.76}, "shares_at_the_fermi_level_percent": {"La 5d": 36, "Ru 4d": 25, "In 5p": 25, "La 4f": 5, "In 5s": 3, "the rest": 7}, "states_at_the_fermi_level_per_eV_per_atom_of_its_element": {"La 5d": 0.33, "La 4f": 0.042, "Ru 4d": 0.45, "In 5s": 0.018, "In 5p": 0.15}}, "structure": {"cell": {"a": 5.996, "c": 9.415}, "sites": [["La", "4f", "1/3", "2/3", 0.0504], ["Ru", "2a", 0, 0, 0], ["In", "6h", 0.8376, 0.6752, 0.25]], "relaxed_in": "r²SCAN", "starting_structure": "a calculated one from the Alexandria database"}, "ground_state": {"method": "r²SCAN", "program": "our DFT code", "energy_above_hull_meV_per_atom": 66, "magnetic_order": "none"}, "notes_on_the_results": {"notes": ["Within 1.5 eV of the Fermi level the density of states, per eV and atom and averaged over about 0.1 eV, is highest (1.40) at the lower end of that range. Within 1.5 eV of the Fermi level it is lowest (0.28) at +0.15 eV."]}, "run_times": {"this_property": ["Our DFT code, r²SCAN single point with density of states (12 atoms, 196 k-points, 1,183-point k-mesh for the density of states): 18 s on 16 vCPUs (Intel Xeon)."]}}